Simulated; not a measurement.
{"formula": "Ti3InN", "space_group": "Cmmm", "property": "orbital make-up of the electronic states", "method": {"name": "r²SCAN, with Löwdin's projections of the states", "program": "our DFT code", "known_error": "In our tests on 61 crystals, our DFT code and VASP agreed within 0.05 eV on a centre and 1 point on a share nine times in ten, but another choice of orbitals often changes a share by 10 to 60% of itself, and typically moves a centre by 0.1 eV, or by 0.3 for an early metal's d and 0.7 for a metal's p."}, "notes": ["Our DFT code projects the states on free atoms' orbitals, made orthogonal by Löwdin's method, and our own script averages over energy, so counts and shares are approximate.", "A shell's centre is the mean energy of the middle 80% of its filled states, over all its element's atoms, and its marks are the means around their 10% and 90% points. Its count includes its share of the bonds, so a formally empty shell has one too.", "What a shell has below the lowest energy that is counted, as in the 2s bands of N, O and F, is left out, so its count can be short.", "Energies are from the Fermi level, and states are counted down to −12 eV, or −17 for In 5s. A shell may have gaps between its marks, so its centre is a mean and needn't be a level. Weight in a distant band can pull a mark far out, and the centre too.", "Densities of states are of both spins, and are converged to about 5%, except beside narrow peaks and in dips. Those at the Fermi level are averaged over about 0.1 eV, so beside a steep edge they take in its tail.", "The rest of the states lies in shells that aren't named, such as most elements' outer s, or in no orbital, as between the atoms. Most metals' empty p shells aren't projected on, so their neighbours' counts and shares take in part of that weight.", "These states are calculated without spin–orbit coupling, which would split In 5p."], "caution": "The crystal's structure or ground state is in some doubt; see the notes after the results.", "values": {"filled_shells": {"Ti 3d": {"electrons_per_atom": 2.8, "centre_eV": -1.94, "lower_mark_eV": -5.7, "upper_mark_eV": -0.4}, "In 5s": {"electrons_per_atom": 1.2, "centre_eV": -6.28, "lower_mark_eV": -8.1, "upper_mark_eV": -3.3}, "In 5p": {"electrons_per_atom": 2.6, "centre_eV": -2.56, "lower_mark_eV": -5.9, "upper_mark_eV": -1.0}, "N 2p": {"electrons_per_atom": 4.1, "centre_eV": -5.53, "lower_mark_eV": -6.4, "upper_mark_eV": -4.4}}, "states_at_the_fermi_level_per_eV_per_atom": 0.66, "mean_states_per_eV_per_atom_in_ranges_from_the_fermi_level": {"−1.5 to 0 eV": 0.71, "−0.3 to 0 eV": 0.56, "0 to 0.3 eV": 0.69, "0 to 1.5 eV": 0.89}, "shares_at_the_fermi_level_percent": {"Ti 3d": 87, "In 5p": 6, "N 2p": 1, "In 5s": 1, "the rest": 5}, "states_at_the_fermi_level_per_eV_per_atom_of_its_element": {"Ti 3d": 0.96, "In 5s": 0.022, "In 5p": 0.21, "N 2p": 0.04}}, "structure": {"cell": {"a": 8.454, "b": 11.688, "c": 3.09}, "sites": [["Ti", "4i", 0, 0.2788, 0], ["Ti", "8q", 0.2129, 0.139, 0.5], ["In", "2a", 0, 0, 0], ["In", "2c", 0.5, 0, 0.5], ["N", "4e", 0.25, 0.25, 0]], "relaxed_in": "r²SCAN", "starting_structure": "a calculated one from the Alexandria database"}, "ground_state": {"method": "r²SCAN", "program": "our DFT code", "energy_above_hull_meV_per_atom": 37, "magnetic_order": "ferromagnetic", "kind_of_order_is_decided_in_this_method": false}, "notes_on_the_results": {"notes": ["Within 1.5 eV of the Fermi level the density of states, per eV and atom and averaged over about 0.1 eV, is highest (1.23) at the upper end of that range. Within 1.5 eV of the Fermi level it is lowest (0.47) at −0.35 eV.", "The remaining notes are on the crystal's structure and ground state.", "The crystal lies 37 meV per atom above another structure of this formula, one from OQMD in space group Cmcm.", "DFT often gives a metal weak moments that the real one lacks, so this one's may not be real."]}, "run_times": {"this_property": ["Our DFT code, r²SCAN single point with density of states (10 atoms, 300 k-points, 2,100-point k-mesh for the density of states, spin-polarised): 49 s on 16 vCPUs (AMD EPYC)."]}}